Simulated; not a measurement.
{"film": "amorphous In–Ga–Zn oxide (In:Ga:Zn = 5:1:6)", "defect": "an oxygen vacancy", "method": "Plane-wave PAW DFT in VASP 6.6.1, with the potentials In_d, Ga_d_GW, Zn, O and H, at 450 eV, in a periodic amorphous cell of about 72 metal atoms, made self-consistent at the one k-point (¼, ¼, ¼). Each run begins with a rough one in PBEsol, which in a charged cell gives a BRMIX warning, as it starts from neutral atoms. Every run is a single point at a structure that r²SCAN relaxed in our DFT code, in a cell that a learned potential had quenched. A defect's structure is a minimum from a search about one site. It needn't be the lowest there, nor its charge the stable one. The cell has one defect for about 100 O, and a uniform background cancels any charge. Its O are matched to the perfect film's by the least movement, which also names any vacant site, and a distance from the defect is from the nearest of that site and its H. r²SCAN and LAK are meta-GGAs, and HSE06 is a screened hybrid. A shift is a core electron's binding energy, as XPS sees it, less its element's mean in the perfect cell. An initial-state shift has no hole, and is that of the depth of r²SCAN's 1s level, for the metals too. A shift with the hole comes from the cost in total energy of taking an electron from one atom's O 1s, In 3d, Ga 2p or Zn 2p shell and out of the cell, while the valence electrons relax, without spin, and the atoms and the other core electrons are held. That cost less the 1s level's depth is set against its mean over eight O, or two atoms of that metal, drawn at random from the perfect cell, and the difference is added to the initial-state shift. A defect's cell is aligned with the perfect one on the levels of the half of the atoms that lie furthest from the defect. The atoms described are any hydroxyl's O, the nearest metal to any H on metal and, where electrons are trapped, the nearby metal or pair of metals whose spheres gain most s electrons in r²SCAN. Beside an H, those must also match the metals that hold the electrons in our DFT code. If that leaves no O or no metal, the most changed one is added, which is that within 4 Å whose 1s level the defect moves most, up or down. In, Ga and Zn count as bonded to O within 2.65, 2.35 and 2.5 Å, and to H within 2.45, 2.2 and 2.25, and H to O within 1.3.", "film's_making": "The film is modelled by 7 cubic, periodic and stoichiometric cells of 162 atoms, with no surface and no hydrogen of their own. A learned potential cooled each from a melt, at 10 K/ps from 1,900 to 700 K, at no pressure. 1 more of this film's cells was dropped for beginning to crystallise. r²SCAN relaxed the cells to zero pressure, though a cube keeps a shear stress of about 1 GPa, and aged them: it put a vacancy (neutral, and +2) or a proton at each O, or a hydride beside each metal atom, relaxed, undid that and relaxed again, and kept any form that was over 0.04 eV lower with no O–O or metal–metal bond. A wider search can still find lower ones. A sputtered or ALD film isn't made so, and its structure may differ.", "known_errors": "An initial-state shift can have the wrong sign beside a defect: in our first 450 or so defects, r²SCAN's hole added 0.4 to 1.0 eV at a hydroxyl, and took 0.3 to 1.0 eV from a metal with trapped electrons, 0.2 ± 0.1 from a hydride's metal and 0.1 ± 0.2 from an O beside a vacancy. Beside a charged defect that was alone, with no free carriers, the shifts would be roughly 0.2 eV higher for each positive charge and lower for each negative one, which can be 100% of them, and that isn't added. The few drawn atoms leave the zero of the shifts with a hole unsure by about 0.04 eV, or 8% of a shift of 0.5 eV. In five defects' cells, a cutoff of 600 eV or four k-points moved r²SCAN's shifts by at most 0.01 eV, or 2% of their mean size. Between gases, such shifts were within about 5% of those of PySCF with all electrons, though each metal had only two or three gases. No larger cell was tried, and no second code has repeated a film.", "lab_check": "Against hydroxyls' measured O 1s shifts in eight crystalline hydroxides and oxyhydroxides, r²SCAN's were 14% (0.16 eV) off on average, mostly too small, which passes our bar of 25%. LAK's and HSE06's were 12% off. In amorphous InGaZnO₄, ZnGa₂O₄ and ZnAl₂O₄, seven separations of O 1s from a metal's line, less the same in that metal's own oxide, were 92% (0.23 eV) off in r²SCAN, which misses that bar, though the sources themselves scatter by 0.1 to 0.3 eV. The shifts of metal–metal bonds in GaSe and InSe had the right sign and were 33% too small, but are too few for a test. No shift at a vacancy or a hydride was checked.", "series": "XPS shifts: oxygen vacancies in amorphous In–Ga–Zn oxide (In:Ga:Zn = 5:1:6)", "cell": {"name": "cell 5, site 76", "atoms_with_no_defect": "In30 Ga6 Zn36 O90", "side_Å": 12.78, "film's_density_g/cm³": 6.14}, "charge": "+2", "metals_about_the_vacant_site_in_the_perfect_film": "Zn4", "atoms_within_4_Å_of_the_defect_or_described_below,_by_their_numbers_in_this_cell,_xyz_in_Å": "the vacant site: 0.00 0.00 0.00; Zn 65: -0.51 1.77 -0.79; Zn 51: 1.43 -0.35 1.45; Zn 37: 0.61 -1.16 -1.63; O 152: -0.86 0.09 -1.98; Zn 54: -1.80 -0.71 1.21; O 79: 1.78 -1.59 -0.06; O 115: -0.33 -1.56 1.92; O 95: 1.75 1.65 1.21; O 81: -2.80 -1.26 -0.35; O 114: 1.06 2.38 -1.77; O 74: -0.84 3.05 0.72; Ga 35: -2.13 -1.41 -2.05; O 137: -0.60 -2.68 -1.90; O 143: 2.02 -0.31 -2.70; O 145: -3.07 0.66 1.37; O 124: -2.42 2.18 -1.31; Zn 66: 1.28 -3.48 0.24; Zn 50: -2.25 2.33 1.96; O 94: 1.57 -0.41 3.46; Zn 58: 1.06 1.44 -3.57", "atoms": [{"line": "O 1s of atom 94", "is": "the most changed O within 4 Å", "neighbours_(and_how_many_O_each_metal_has)": "Zn at 2.02 Å (4 O), Ga at 2.07 Å (5 O), Zn at 2.10 Å (4 O), In at 2.21 Å (5 O)", "from_the_defect_Å": 3.83, "in_the_perfect_film": "Ga at 1.90 Å (4 O), Zn at 2.07 Å (4 O), Zn at 2.19 Å (4 O), In at 2.28 Å (5 O)", "moved_from_there_Å": 0.32, "initial-state_shift_in_r²SCAN_eV": 0.32, "of_which_the_change_from_the_perfect_film_eV": -0.57, "shift_with_the_hole_eV": {"r²SCAN": 0.16, "LAK": 0.18, "HSE06": 0.17}}, {"line": "Zn 2p of atom 54", "is": "the most changed metal within 4 Å", "neighbours": "O at 1.84, 1.87 and 1.93 Å; nearest metal Zn at 3.01 Å", "from_the_defect_Å": 2.29, "in_the_perfect_film": "O at 1.92, 1.93, 1.96 and 1.99 Å; nearest metal Zn at 3.02 Å", "moved_from_there_Å": 0.41, "initial-state_shift_in_r²SCAN_eV": 1.33, "of_which_the_change_from_the_perfect_film_eV": 1.28, "shift_with_the_hole_eV": {"r²SCAN": 0.96, "LAK": 0.98, "HSE06": 1.04}}], "other_atoms_within_4_Å": {"columns": "the atom (and its neighbours), its distance from the defect in Å, its initial-state shift in r²SCAN, and the change in that from the perfect film, in eV", "rows": ["Zn 65 (4 O) 2.00 0.48 0.65", "Zn 51 (4 O) 2.07 0.69 0.27", "Zn 37 (4 O) 2.09 0.01 0.31", "O 152 (InGaZn2, was InGaZn) 2.16 0.10 0.23", "O 79 (InZn3, was In2Zn2) 2.39 0.36 0.49", "O 115 (InGaZn2, was InGaZn) 2.50 0.75 0.32", "O 95 (InZn2, was In2Zn2) 2.69 0.07 -0.20", "O 81 (InGaZn2) 3.09 0.31 -0.14", "O 114 (In2Zn2) 3.15 0.24 0.10", "O 74 (In2Zn2) 3.25 0.12 -0.04", "Ga 35 (5 O, was 4 O) 3.27 -0.18 0.00", "O 137 (InGaZn2, was InZn3) 3.34 -0.24 0.38", "O 143 (InGaZn2) 3.38 -0.31 -0.18", "O 145 (InZn3) 3.43 0.39 0.17", "O 124 (In3Zn) 3.51 -0.19 -0.34", "Zn 66 (4 O, was 5 O) 3.71 0.27 0.23", "Zn 50 (4 O) 3.78 0.06 -0.14", "Zn 58 (5 O) 3.99 -0.41 -0.14"]}, "initial-state_shifts_in_r²SCAN_of_the_cell's_89_O": {"mean_change_from_the_perfect_film_of_the_12_within_4_Å_eV": 0.02, "greatest_eV": {"here": 0.99, "at_the_same_sites_in_the_perfect_film": 0.97}, "number_over_+0.8_eV": {"here": 1, "at_the_same_sites_in_the_perfect_film": 3}}, "rough_addition_to_the_shifts_beside_the_defect_if_it_were_alone,_with_no_background_or_free_carriers,_as_a_point_charge_in_the_film's_calculated_static_permittivity_eV": 0.39, "mean_seconds_for_one_hole_on_16_vCPUs,_with_the_last_two_starting_from_r²SCAN's_orbitals": {"the start in PBEsol": 422, "r²SCAN": 657, "LAK": 716, "HSE06": 2908}, "run_times": ["r²SCAN ground state, with core levels and field gradients, in VASP, 2 runs (161 to 162 atoms): 463 to 504 s each on 16 vCPUs (Intel Xeon).", "single points with a core hole in r²SCAN, then LAK, then HSE06, in VASP, 2 runs (161 atoms): 4,625 to 4,788 s each on 16 vCPUs (AMD EPYC).", "LAK ground state, with core levels and field gradients, in VASP (161 atoms): 680 s on 16 vCPUs (AMD EPYC).", "HSE06 ground state, with core levels and field gradients, in VASP (161 atoms): 2,827 s on 16 vCPUs (AMD EPYC)."]}